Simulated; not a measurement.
{"material": "A free film of anatase (I4₁/amd) TiO2 with (101) faces, 4 layers of cations thick, with its lattice free, bare", "series": ["A free film of anatase (I4₁/amd) TiO2 with (101) faces, 4 layers of cations thick, bare. What changes is the strain."], "method": "Plane-wave PAW DFT in VASP 6.6.1, with static nuclei and a 600 eV cutoff, on a neutral periodic film of Ti8O16 with 14 Å of vacuum and a dipole correction. It was cut from the crystal's r²SCAN+rVV10 structure (indexed on a cell of 3.775, 3.775 and 9.530 Å at 90.0°, 90.0° and 90.0°), with a face of 3.775 × 5.462 Å at 69.8°. Energies are on a 2×3 k-mesh that is shifted off Γ. Levels are on a 4×2 one with Γ, which can miss a band's edge, and so are HSE06's energies, as differences from r²SCAN+rVV10's. One-shot HSE06 is HSE06's energy and levels on r²SCAN+rVV10's orbitals, without self-consistency. There is no vibrational energy, substrate or electrode. It began as the film that was found at that lattice with the help of the learned potential PET-MAD, whose search is in its own record, and r²SCAN+rVV10 then relaxed its atoms and its face's cell, with steps from PET-MAD. Areas are those before that, and its bonds are compared with the crystal's with that strain undone. Every atom was free, with no symmetry. The other functionals' values are single points on that structure and on its crystal's. By our own marks, a film keeps its phase if at most a twentieth of its middle layers' bonds break, as few are new, and as vectors they lie within 0.35 Å of the crystal's on average. A bond that moves by over 1.2 Å counts as broken.", "known_errors": ["r²SCAN+rVV10's bare surface energies, as means over Wulff shapes, against 17 measured on oxides, nearly all by calorimetry on powders: 28% off on average (our mark is 25%), and 7 are too large in size; the changes between them are 79% off (mark 50%), and 37 of 49 go the right way. This missed our marks. The measurements disagree too: monoclinic ZrO2 has 3.45 J/m² by its heat of solution (Radha et al., 2009), and 1.93 by that of adsorbing water (Drazin and Castro, 2015).", "r²SCAN+rVV10's shifts of the outer atoms, against 18 from diffraction on TiO2, Al2O3, MgO and ZnO: 64% off on average (our mark is 40%), and 12 are too large in size; 16 of 18 have the right sign. This missed our marks.", "The crystals' ionisation energies in HSE06, one-shot or self-consistent, against 9 from photoemission on oxides and GaN: 7% off on average (our mark is 10%), and 3 are too large in size; the changes between them are 71% off (mark 50%), and 24 of 27 go the right way. This missed our marks.", "A search with twice the effort, from another seed, found a lower form, by over 0.02 J/m², in 0 of 40 bare films that keep their phase. The largest gain was 0.00 J/m², or 0% of their mean surface energy.", "The records give the forms so found, but a film with no such start may have missed as much.", "In PBEsol, Quantum ESPRESSO's energies for each area differ from VASP's by 1.1% on average, in 82 of our bare films.", "On average over the 83 of our bare TiO2 films that had both, one-shot HSE06 differs from self-consistent HSE06 by 1.2% in the energy for each area, -0.04 eV (-0.4%) in the ionisation energy and +0.40 eV (+10.1%) in the gap.", "All these functionals put the anatase, brookite and α-PbO₂-type crystals under rutile, but calorimetry has the first two 27 and 7 meV per cation over it (Ranade et al., 2002), so comparisons of TiO2's phases are biased against rutile."], "thickness_at_the_crystal's_density_nm": 1.4, "r²SCAN+rVV10_phase": "Of the 30 bonds that its middle has as cut, it has broken 0, and it has made 0 new. As vectors they lie 0.13 Å from the crystal's. The coordination there is 5.9. So it keeps its phase.", "energies": {"about": "The film's energy over that of its crystal, for the area of its two faces, so it's their mean.", "surface_energy_J_per_m2": {"r²SCAN+rVV10": 0.831, "r²SCAN": 0.658, "PBEsol": 0.571, "LDA": 0.749, "one-shot HSE06": 0.554, "HSE06": 0.566, "spread_as_percent_of_the_main_value": 33}, "the_compound's_usual_phase": "rutile (P4₂/mnm)", "the_film's_energy_over_that_phase's_crystal_meV_per_cation": {"r²SCAN+rVV10": 246.6, "r²SCAN": 156.0, "PBEsol": 108.9, "LDA": 190.2, "one-shot HSE06": 76.6, "HSE06": 79.2}, "its_own_crystal's_part_of_that_meV_per_cation": {"r²SCAN+rVV10": -4.3, "r²SCAN": -42.5, "PBEsol": -63.4, "LDA": -35.8, "one-shot HSE06": -90.5, "HSE06": -91.7}}, "r²SCAN+rVV10_stress": {"principal_strains_percent": [0.29, -1.16], "energy_gained_by_freeing_the_lattice_meV_per_cation": 3.8}, "levels_eV": {"the_top's_vacuum_over_the_bottom's": {"r²SCAN+rVV10": 0.0, "r²SCAN": 0.0, "PBEsol": 0.0, "LDA": 0.0, "HSE06": 0.0}, "about_the_edges": "Against the vacuum beside each face. The film's own edges are its last filled and first empty levels, wherever in the film they lie. The crystal's edges are those of the bulk, placed by the mean potential at the middle layers' cations, so they leave out surface states and confinement.", "the_film's_own_edges": {"r²SCAN+rVV10": {"top": {"ionisation_energy": 7.75, "electron_affinity": 4.94}, "bottom": {"ionisation_energy": 7.74, "electron_affinity": 4.94}, "gap": 2.8}, "one-shot HSE06": {"top": {"ionisation_energy": 8.44, "electron_affinity": 4.12}, "bottom": {"ionisation_energy": 8.44, "electron_affinity": 4.12}, "gap": 4.32}, "HSE06": {"top": {"ionisation_energy": 8.47, "electron_affinity": 4.53}, "bottom": {"ionisation_energy": 8.47, "electron_affinity": 4.53}, "gap": 3.94}}, "the_crystal's_edges": {"r²SCAN+rVV10": {"top": {"ionisation_energy": 7.69, "electron_affinity": 5.14}, "bottom": {"ionisation_energy": 7.68, "electron_affinity": 5.14}, "gap": 2.54}, "one-shot HSE06": {"top": {"ionisation_energy": 8.38, "electron_affinity": 4.33}, "bottom": {"ionisation_energy": 8.38, "electron_affinity": 4.33}, "gap": 4.05}, "HSE06": {"top": {"ionisation_energy": 8.42, "electron_affinity": 4.75}, "bottom": {"ionisation_energy": 8.42, "electron_affinity": 4.75}, "gap": 3.67}}}, "r²SCAN+rVV10_structure": {"about": "Coordinations are Hoppe's effective ones, with their weighted bond lengths. An anion's charge is Bader's, with its hydrogens'. A face's anions are those down to 1.2 Å under its outer layer of cations.", "space_group_within_0.05_A": "C2/m", "its_cut_leaves_two_like_faces": true, "the_crystal": {"coordination": 6.0, "bond_A": 1.945, "bader_charge_e": 2.36, "anions": ["4 O on 3 cations at 1.95 Å, -1.18 e"]}, "layers_of_cations_from_the_top": {"coordination": [5.1, 5.9, 5.9, 5.1], "bond_A": [1.913, 1.937, 1.937, 1.913], "bader_charge_e": [2.3, 2.35, 2.35, 2.3]}, "spacings_between_them_A": [3.526, 3.504, 3.526], "their_changes_from_the_crystal's_percent": [0.5, -0.2, 0.5], "each_face's_anions_and_any_foreign_ones_inside": {"top": ["1 O on 2 cations at 1.83 Å, -1.03 e", "2 O on 3 cations at 1.96 Å, -1.21 e"], "bottom": ["1 O on 2 cations at 1.83 Å, -1.03 e", "2 O on 3 cations at 1.96 Å, -1.21 e"]}, "cell_A": [[3.731, 0.0, 0.0], [1.866, 5.14, 0.0], [0.0, 0.0, 26.8]], "fractional_positions": {"O": "0.0826 0.8343 0.7395; 0.7893 0.4207 0.7160; 0.4292 0.1411 0.6863; 0.1462 0.7067 0.6510; 0.9277 0.1437 0.6103; 0.6377 0.7235 0.5757; 0.2829 0.4333 0.5552; 0.9944 0.0101 0.5209; 0.7801 0.4383 0.4791; 0.4916 0.0152 0.4448; 0.1368 0.7248 0.4243; 0.8468 0.3048 0.3897; 0.6280 0.7419 0.3490; 0.3451 0.3077 0.3137; 0.9849 0.0280 0.2840; 0.6916 0.6145 0.2605", "Ti": "0.2380 0.5233 0.7071; 0.9691 0.0614 0.6867; 0.0966 0.8055 0.5782; 0.8220 0.3553 0.5525; 0.9525 0.0932 0.4475; 0.6779 0.6430 0.4218; 0.8052 0.3873 0.3133; 0.5362 0.9255 0.2929"}}, "run_times": ["a crystal's r²SCAN+rVV10 relaxation in VASP, with steps from PET-MAD, 2 runs (6 atoms): 218 to 370 s each on 8 vCPUs (AMD EPYC, Intel Xeon).", "a search of the faces with the learned potential PET-MAD, 3 runs (24 atoms): 86 to 343 s each on 16 vCPUs (AMD EPYC).", "a film's r²SCAN+rVV10 relaxation in VASP, with steps from PET-MAD, 2 runs (24 atoms): 481 to 725 s each on 16 vCPUs (AMD EPYC, Intel Xeon).", "relaxations with the learned potential PET-MAD (24 atoms): 19 s on 8 vCPUs (AMD EPYC).", "a film's single points in VASP, in r²SCAN+rVV10, r²SCAN, PBEsol and the LDA, with Bader's charges by critic2 (24 atoms): 540 s on 16 vCPUs (AMD EPYC).", "a film's one-shot HSE06 single point in VASP, after one in r²SCAN+rVV10 (24 atoms): 288 s on 16 vCPUs (AMD EPYC).", "a film's HSE06 single point in VASP, after one in r²SCAN+rVV10 (24 atoms): 3,095 s on 16 vCPUs (AMD EPYC).", "a crystal's single points in VASP, in r²SCAN+rVV10, r²SCAN, PBEsol and the LDA, with Bader's charges by critic2, 3 runs (6 atoms): 102 to 302 s each on 8 vCPUs (AMD EPYC, Intel Xeon).", "a crystal's one-shot HSE06 single point in VASP, after one in r²SCAN+rVV10, 3 runs (6 atoms): 72 to 351 s each on 8 vCPUs (AMD EPYC, Intel Xeon).", "a crystal's HSE06 single point in VASP, after one in r²SCAN+rVV10, 2 runs (6 atoms): 1,172 to 1,306 s each on 16 vCPUs (AMD EPYC).", "a crystal's HSE06 single point in VASP, after one in r²SCAN+rVV10 (6 atoms): 2,179 s on 32 vCPUs (AMD EPYC).", "a crystal's r²SCAN+rVV10 relaxation in VASP, with steps from PET-MAD, 2 runs (12 to 24 atoms): 394 to 976 s each on 16 vCPUs (AMD EPYC, Intel Xeon)."]}